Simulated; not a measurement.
{"material": "amorphous C₆₂Si₃₈ at 2.324 g/cm³", "family": "covalent amorphous films", "design": {"base": "C", "second": "Si", "second_percent": 38, "third": null, "third_percent": 0, "fourth": null, "fourth_percent": 0, "packing": 86}, "nominal_atomic_percent": {"C": 62.0, "Si": 38.0}, "method": "One cell of this glass, which learned potentials quenched from the melt and DFT then relaxed. One cell's values scatter about the glass's. Springs hindered gas molecules from forming while it was hot, and where there is Si they also hinder any O from bonding to C or H. The density is an input. So fast a quench leaves far more dangling bonds than a real film has, and the composition may really crystallise or unmix. VASP then calculated the cells in r²SCAN+rVV10 at one k-point, without spin. A cell counts as relaxed if no force is over 0.15 eV/Å. A learned potential proposes how the ions follow a strain or a field, and directions in which it slides are pinned. That can leave one cell's modulus a fifth too high. The moduli are Voigt's averages, an upper bound. Neighbours are counted within 0.4 Å of the sum of their covalent radii but not across four-membered rings, and their means are over the atoms other than hydrogen. The mean bond length averages each kind of bond's median, and leaves out bonds to hydrogen. The formation energy is from the elements' crystals and molecules, whose runs had their own cutoff and k-meshes, with no correction. The electrons' responses are plain r²SCAN's. The spectrum is of independent electrons on a finer mesh, with the empty bands raised by HSE06's shift. The index is at 633 nm, from ε∞ in a finite field, with that spectrum's dispersion. A defect's absorption can pull a cell's index below √ε∞.", "check_against_measurements": {"summary": "Against measurements on deposited films, at their measured densities, this method's mean error, and its root-mean-square error in a change, were: Young's modulus 15% high and 31% (9 cases, and 4 with no value); index 31% high and 76% (10 cases, and 7 with no value); dielectric constant κ 4% low and 23% (13 cases, and 1 with no value). Over amorphous materials of all sorts, they were 1% high and 2% for 50 bond lengths, and 1% high and 13% for 53 coordination numbers. The index did no better than predicting no change. No formation energy or thermal conductivity was compared.", "properties": {"Young's modulus": {"bar": "missed, with an error in a change of 31%, against a bar of 22% and 143% for predicting no change", "least_change_taken_as_resolved": "37%"}, "dielectric constant κ": {"bar": "missed, with an error in a change of 23%, against a bar of 15% and 40% for predicting no change", "least_change_taken_as_resolved": "27%"}, "mean bond length": {"bar": "missed, with an error in a change of 2.7% among films, against a bar of 2% and 22% for predicting no change", "least_change_taken_as_resolved": "4%"}, "mean coordination number": {"bar": "missed, with an error in a change of 13% (15% among films), against a bar of 10% and 69% for predicting no change", "least_change_taken_as_resolved": "17%"}}, "failed": {"refractive index": "an error in a change of 76%, against a bar of 3.5% and 18% for predicting no change"}}, "atoms_in_the_cell": {"C": 62, "Si": 38}, "density_g_per_cm3": 2.324, "youngs_modulus_gpa": 183.51, "mean_coordination": 3.52, "mean_bond_length_angstrom": 1.829, "formation_energy_ev_per_atom": 0.468, "pressure_gpa": -5.665, "bulk_modulus_gpa": 110.945, "shear_modulus_gpa": 74.944, "hse06_gap_between_levels_at_gamma_ev": 0.447, "failures": ["It gave no response to a field. Its gap in r²SCAN is under 0.25 eV, which is too narrow for a finite field."], "structure_from_the_learned_potential": {"cubic_cell_side_angstrom": 10.899, "positions_angstrom": {"C": [[4.215, 0.439, 10.177], [7.679, 3.167, 5.317], [7.966, 1.107, 3.342], [1.773, 6.316, 6.652], [2.335, 2.699, 0.119], [1.751, 4.908, 1.16], [2.109, 6.343, 1.196], [1.406, 0.302, 4.841], [6.77, 2.07, 5.357], [8.956, 2.071, 3.462], [0.694, 1.369, 4.359], [10.705, 10.152, 7.991], [9.779, 8.646, 5.539], [7.44, 4.555, 10.128], [10.762, 0.39, 1.55], [0.518, 10.003, 6.765], [6.951, 1.13, 4.299], [3.873, 9.906, 5.794], [8.599, 8.939, 2.085], [2.196, 3.069, 6.318], [0.882, 8.794, 1.397], [0.675, 7.641, 9.37], [0.618, 4.332, 1.863], [4.693, 5.999, 10.252], [0.592, 2.948, 1.802], [8.788, 3.083, 4.427], [1.397, 2.118, 0.95], [8.35, 5.95, 2.712], [10.395, 0.54, 8.454], [10.877, 6.828, 3.634], [4.489, 5.9, 8.789], [4.235, 2.616, 3.806], [2.612, 4.055, 0.398], [9.245, 3.556, 7.565], [5.574, 4.361, 1.582], [6.297, 9.962, 1.073], [5.016, 6.808, 7.948], [5.653, 6.883, 4.949], [6.064, 10.872, 4.098], [6.578, 9.09, 6.942], [7.125, 7.771, 9.69], [0.157, 8.796, 5.928], [1.095, 0.691, 1.0], [5.656, 1.645, 6.332], [3.41, 9.443, 6.909], [9.269, 9.648, 10.423], [10.325, 2.791, 7.213], [8.684, 8.322, 4.933], [5.038, 7.271, 2.133], [2.97, 9.006, 8.062], [6.953, 1.819, 0.098], [1.3, 0.161, 6.31], [4.027, 4.557, 8.183], [4.388, 3.339, 9.098], [7.643, 6.26, 6.786], [0.06, 1.683, 7.856], [4.848, 4.28, 6.796], [3.55, 10.32, 2.611], [3.405, 8.736, 0.208], [7.926, 1.686, 9.977], [9.864, 4.11, 4.693], [2.557, 7.848, 4.011]], "Si": [[4.752, 9.082, 1.689], [4.527, 4.218, 3.105], [9.129, 0.426, 9.745], [10.133, 9.617, 1.253], [6.668, 6.061, 1.86], [2.498, 4.741, 7.064], [5.681, 5.926, 6.472], [1.79, 7.558, 7.99], [10.113, 8.693, 8.991], [7.075, 7.782, 5.68], [9.067, 7.529, 3.247], [7.355, 10.311, 2.664], [0.368, 2.936, 5.525], [2.272, 10.08, 1.181], [4.395, 4.31, 10.843], [5.807, 2.896, 7.82], [5.641, 10.535, 5.917], [4.306, 6.783, 3.782], [3.844, 6.94, 0.704], [7.691, 8.924, 0.252], [4.703, 0.962, 2.945], [6.657, 6.165, 10.446], [2.795, 9.76, 4.227], [10.587, 1.701, 2.772], [10.098, 5.2, 3.125], [8.578, 4.655, 6.188], [6.847, 3.531, 0.563], [4.108, 2.818, 5.636], [5.736, 8.436, 8.498], [8.14, 7.614, 8.099], [1.483, 7.732, 0.034], [5.553, 0.715, 0.578], [3.285, 1.866, 9.56], [1.368, 7.438, 2.593], [7.98, 3.286, 8.931], [1.869, 1.6, 7.499], [4.021, 9.618, 9.576], [1.13, 7.278, 5.161]]}}, "structure_relaxed_by_dft": {"cubic_cell_side_angstrom": 10.899, "positions_angstrom": {"C": [[4.249, 0.452, 10.169], [7.676, 3.16, 5.315], [7.964, 1.069, 3.361], [1.813, 6.298, 6.643], [2.31, 2.69, 0.098], [1.751, 4.898, 1.169], [2.123, 6.336, 1.208], [1.43, 0.297, 4.809], [6.771, 2.055, 5.364], [8.948, 2.05, 3.458], [0.696, 1.371, 4.369], [10.761, 10.181, 7.987], [9.774, 8.678, 5.54], [7.437, 4.583, 10.157], [10.779, 0.367, 1.609], [0.57, 10.034, 6.735], [6.96, 1.105, 4.321], [3.866, 9.882, 5.784], [8.581, 8.913, 2.048], [2.2, 3.066, 6.312], [0.861, 8.78, 1.386], [0.707, 7.639, 9.351], [0.608, 4.332, 1.868], [4.702, 6.004, 10.246], [0.583, 2.943, 1.8], [8.778, 3.054, 4.419], [1.383, 2.113, 0.95], [8.342, 5.964, 2.722], [10.363, 0.565, 8.413], [10.869, 6.829, 3.635], [4.488, 5.889, 8.779], [4.221, 2.596, 3.81], [2.588, 4.047, 0.382], [9.237, 3.645, 7.595], [5.54, 4.376, 1.584], [6.307, 9.962, 1.072], [5.028, 6.795, 7.94], [5.666, 6.843, 4.944], [6.047, 10.853, 4.102], [6.645, 9.085, 6.973], [7.128, 7.793, 9.682], [0.145, 8.802, 5.953], [1.093, 0.675, 1.022], [5.644, 1.607, 6.357], [3.419, 9.42, 6.914], [9.272, 9.671, 10.405], [10.319, 2.863, 7.291], [8.683, 8.356, 4.911], [5.032, 7.285, 2.133], [3.006, 8.997, 8.088], [6.932, 1.828, 0.053], [1.364, 0.163, 6.282], [4.037, 4.545, 8.188], [4.402, 3.32, 9.119], [7.666, 6.277, 6.789], [0.047, 1.758, 7.901], [4.872, 4.25, 6.801], [3.55, 10.316, 2.598], [3.387, 8.742, 0.201], [7.882, 1.721, 9.922], [9.859, 4.103, 4.694], [2.536, 7.856, 4.022]], "Si": [[4.76, 9.089, 1.679], [4.509, 4.202, 3.119], [9.003, 0.367, 9.581], [10.121, 9.618, 1.239], [6.628, 6.105, 1.872], [2.508, 4.721, 7.075], [5.723, 5.898, 6.492], [1.868, 7.529, 7.996], [10.149, 8.703, 8.967], [7.09, 7.757, 5.672], [9.092, 7.558, 3.243], [7.346, 10.28, 2.669], [0.373, 2.943, 5.553], [2.263, 10.065, 1.182], [4.372, 4.319, 10.844], [5.786, 2.878, 7.835], [5.666, 10.491, 5.939], [4.282, 6.795, 3.787], [3.838, 6.935, 0.703], [7.69, 8.919, 0.244], [4.701, 0.946, 2.957], [6.647, 6.203, 10.45], [2.777, 9.768, 4.211], [10.597, 1.717, 2.807], [10.112, 5.189, 3.128], [8.567, 4.67, 6.178], [6.836, 3.557, 0.584], [4.097, 2.796, 5.646], [5.729, 8.421, 8.507], [8.148, 7.693, 8.08], [1.49, 7.73, 0.034], [5.542, 0.7, 0.594], [3.281, 1.851, 9.561], [1.359, 7.439, 2.588], [7.987, 3.36, 8.943], [1.862, 1.595, 7.495], [4.034, 9.634, 9.591], [1.107, 7.27, 5.186]]}}, "run_times": ["melt and quenches on learned NEPs in LAMMPS, and an anneal on PET-MAD-S 1.6, 6 runs (100 atoms): 4,830 to 4,918 s each on 4 vCPUs (AMD EPYC).", "r²SCAN+rVV10 relaxation in VASP, 5 runs (100 atoms): 391 to 932 s each on 16 vCPUs (AMD EPYC, Intel Xeon).", "a step, with no result, 3 runs: 39 to 125 s each on 16 vCPUs (AMD EPYC, Intel Xeon).", "r²SCAN+rVV10 elastic constants in VASP, 5 runs (100 atoms): 705 to 1,085 s each on 16 vCPUs (AMD EPYC, Intel Xeon).", "HSE06 levels in VASP, 3 runs (100 atoms): 65 to 105 s each on 16 vCPUs (AMD EPYC, Intel Xeon).", "r²SCAN optical spectrum in VASP, 3 runs (100 atoms): 368 to 696 s each on 16 vCPUs (AMD EPYC, Intel Xeon)."]}